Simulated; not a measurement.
{"formula": "C15H15N3O5S", "space_group": "P-1", "property": "electric field gradients and quadrupole couplings", "method": {"name": "r²SCAN+rVV10", "program": "dft", "known_error": "In our tests on 74 crystals, 83 quadrupole couplings of various elements lay typically 10% from the measured ones, and within 25% four times in five, though small ones can be far off."}, "notes": ["The gradients are for atoms at rest. Vzz is the tensor's principal value of largest size. A coupling is the size of eQVzz/h, for the isotope's tabulated quadrupole moment Q (Stone, IAEA, INDC(NDS)-0833, 2021). A site's number counts its element's sites in the structure's order.", "Our tests had no ²H, and no ¹⁴N in a molecule. Where water or a CH₃, NH₃ or NH₄ group turns, a measured coupling is an average, and can be far smaller.", "The remaining notes are on the crystal's structure and ground state.", "In a crystal of molecules, the gap in r²SCAN+rVV10 was typically 35 to 45% narrower than by G₀W₀ in our tests."], "caution": "Some of these results are doubtful; see the notes after them.", "values": {"sites": {"C1": {"Vzz_1e21_V_per_m2": 5.6, "asymmetry": 0.08}, "C2": {"Vzz_1e21_V_per_m2": 2.04, "asymmetry": 0.95}, "C3": {"Vzz_1e21_V_per_m2": 1.01, "asymmetry": 0.14}, "C4": {"Vzz_1e21_V_per_m2": -2.71, "asymmetry": 0.22}, "C5": {"Vzz_1e21_V_per_m2": -2.73, "asymmetry": 0.3}, "C6": {"Vzz_1e21_V_per_m2": 2.24, "asymmetry": 0.36}, "C7": {"Vzz_1e21_V_per_m2": 3.43, "asymmetry": 0.07}, "C8": {"Vzz_1e21_V_per_m2": 3.15, "asymmetry": 0.08}, "C9": {"Vzz_1e21_V_per_m2": 2.47, "asymmetry": 0.35}, "C10": {"Vzz_1e21_V_per_m2": 2.63, "asymmetry": 0.05}, "C11": {"Vzz_1e21_V_per_m2": -2.11, "asymmetry": 0.64}, "C12": {"Vzz_1e21_V_per_m2": 2.43, "asymmetry": 0.14}, "C13": {"Vzz_1e21_V_per_m2": 2.96, "asymmetry": 0.16}, "C14": {"Vzz_1e21_V_per_m2": 2.83, "asymmetry": 0.21}, "C15": {"Vzz_1e21_V_per_m2": 3.05, "asymmetry": 0.16}, "H1": {"Vzz_1e21_V_per_m2": 2.69, "asymmetry": 0.1, "isotope": "2H", "quadrupole_coupling_size_MHz": 0.186, "highest_NQR_line_MHz": 0.144}, "H2": {"Vzz_1e21_V_per_m2": 2.77, "asymmetry": 0.09, "isotope": "2H", "quadrupole_coupling_size_MHz": 0.192, "highest_NQR_line_MHz": 0.148}, "H3": {"Vzz_1e21_V_per_m2": 2.77, "asymmetry": 0.09, "isotope": "2H", "quadrupole_coupling_size_MHz": 0.191, "highest_NQR_line_MHz": 0.148}, "H4": {"Vzz_1e21_V_per_m2": 2.41, "asymmetry": 0.27, "isotope": "2H", "quadrupole_coupling_size_MHz": 0.167, "highest_NQR_line_MHz": 0.136}, "H5": {"Vzz_1e21_V_per_m2": 2.95, "asymmetry": 0.12, "isotope": "2H", "quadrupole_coupling_size_MHz": 0.204, "highest_NQR_line_MHz": 0.159}, "H6": {"Vzz_1e21_V_per_m2": 2.88, "asymmetry": 0.06, "isotope": "2H", "quadrupole_coupling_size_MHz": 0.199, "highest_NQR_line_MHz": 0.152}, "H7": {"Vzz_1e21_V_per_m2": 2.88, "asymmetry": 0.06, "isotope": "2H", "quadrupole_coupling_size_MHz": 0.199, "highest_NQR_line_MHz": 0.152}, "H8": {"Vzz_1e21_V_per_m2": 2.5, "asymmetry": 0.22, "isotope": "2H", "quadrupole_coupling_size_MHz": 0.173, "highest_NQR_line_MHz": 0.139}, "H9": {"Vzz_1e21_V_per_m2": 2.82, "asymmetry": 0.06, "isotope": "2H", "quadrupole_coupling_size_MHz": 0.195, "highest_NQR_line_MHz": 0.149}, "H10": {"Vzz_1e21_V_per_m2": 2.85, "asymmetry": 0.07, "isotope": "2H", "quadrupole_coupling_size_MHz": 0.197, "highest_NQR_line_MHz": 0.151}, "H11": {"Vzz_1e21_V_per_m2": 2.91, "asymmetry": 0.07, "isotope": "2H", "quadrupole_coupling_size_MHz": 0.201, "highest_NQR_line_MHz": 0.154}, "H12": {"Vzz_1e21_V_per_m2": 2.88, "asymmetry": 0.07, "isotope": "2H", "quadrupole_coupling_size_MHz": 0.199, "highest_NQR_line_MHz": 0.153}, "H13": {"Vzz_1e21_V_per_m2": 2.9, "asymmetry": 0.06, "isotope": "2H", "quadrupole_coupling_size_MHz": 0.201, "highest_NQR_line_MHz": 0.154}, "H14": {"Vzz_1e21_V_per_m2": 2.9, "asymmetry": 0.07, "isotope": "2H", "quadrupole_coupling_size_MHz": 0.201, "highest_NQR_line_MHz": 0.154}, "H15": {"Vzz_1e21_V_per_m2": 2.88, "asymmetry": 0.04, "isotope": "2H", "quadrupole_coupling_size_MHz": 0.199, "highest_NQR_line_MHz": 0.151}, "O1": {"Vzz_1e21_V_per_m2": 15.8, "asymmetry": 0.49, "isotope": "17O", "quadrupole_coupling_size_MHz": 9.78, "highest_NQR_line_MHz": 2.81}, "O2": {"Vzz_1e21_V_per_m2": -13.7, "asymmetry": 0.29, "isotope": "17O", "quadrupole_coupling_size_MHz": 8.47, "highest_NQR_line_MHz": 2.5}, "O3": {"Vzz_1e21_V_per_m2": 12.2, "asymmetry": 0.12, "isotope": "17O", "quadrupole_coupling_size_MHz": 7.57, "highest_NQR_line_MHz": 2.26}, "O4": {"Vzz_1e21_V_per_m2": 12.4, "asymmetry": 0.02, "isotope": "17O", "quadrupole_coupling_size_MHz": 7.68, "highest_NQR_line_MHz": 2.3}, "O5": {"Vzz_1e21_V_per_m2": 12.2, "asymmetry": 0.04, "isotope": "17O", "quadrupole_coupling_size_MHz": 7.54, "highest_NQR_line_MHz": 2.26}, "N1": {"Vzz_1e21_V_per_m2": -7.74, "asymmetry": 0.57, "Vzz_axis": "at 88° to the line to its nearest atom, an H", "isotope": "14N", "quadrupole_coupling_size_MHz": 3.82, "highest_NQR_line_MHz": 3.41}, "N2": {"Vzz_1e21_V_per_m2": -5.95, "asymmetry": 0.63, "Vzz_axis": "at 89° to the line to its nearest atom, an H", "isotope": "14N", "quadrupole_coupling_size_MHz": 2.94, "highest_NQR_line_MHz": 2.67}, "N3": {"Vzz_1e21_V_per_m2": -6.22, "asymmetry": 0.54, "Vzz_axis": "at 88° to the line to its nearest atom, an H", "isotope": "14N", "quadrupole_coupling_size_MHz": 3.08, "highest_NQR_line_MHz": 2.72}, "S": {"Vzz_1e21_V_per_m2": 0.98, "asymmetry": 0.62, "isotope": "33S", "quadrupole_coupling_size_MHz": 1.65, "highest_NQR_line_MHz": 0.873}}}, "structure": {"cell": {"a": 8.861, "b": 9.334, "c": 9.479, "alpha": 88.52, "beta": 75.21, "gamma": 74.55}, "sites": [["C", "2i", 0.0057, 0.3033, 0.0261], ["C", "2i", 0.095, 0.6633, 0.1814], ["C", "2i", 0.1873, 0.666, 0.397], ["C", "2i", 0.2626, 0.4954, 0.5492], ["C", "2i", 0.295, 0.6268, 0.5851], ["C", "2i", 0.2986, 0.3673, 0.6254], ["C", "2i", 0.2937, 0.9392, 0.9274], ["C", "2i", 0.3178, 0.0121, 0.7975], ["C", "2i", 0.3707, 0.6339, 0.6946], ["C", "2i", 0.3709, 0.3756, 0.7381], ["C", "2i", 0.3951, 0.0976, 0.2491], ["C", "2i", 0.4078, 0.5056, 0.771], ["C", "2i", 0.4186, 0.1759, 0.1214], ["C", "2i", 0.4254, 0.844, 0.9668], ["C", "2i", 0.4738, 0.9947, 0.7092], ["H", "2i", 0.0345, 0.2133, 0.0979], ["H", "2i", 0.11, 0.3453, 0.9782], ["H", "2i", 0.0941, 0.606, 0.9155], ["H", "2i", 0.1188, 0.8512, 0.2827], ["H", "2i", 0.1627, 0.4495, 0.3767], ["H", "2i", 0.1728, 0.9542, 0.9973], ["H", "2i", 0.2152, 0.0809, 0.7636], ["H", "2i", 0.2378, 0.8439, 0.4914], ["H", "2i", 0.2718, 0.2666, 0.5975], ["H", "2i", 0.3155, 0.2508, 0.0926], ["H", "2i", 0.3999, 0.7341, 0.7189], ["H", "2i", 0.4006, 0.2781, 0.8006], ["H", "2i", 0.4054, 0.7858, 0.0676], ["H", "2i", 0.4664, 0.5072, 0.8583], ["H", "2i", 0.4943, 0.052, 0.6083], ["O", "2i", 0.0403, 0.7605, 0.089], ["O", "2i", 0.1133, 0.5301, 0.1745], ["O", "2i", 0.1122, 0.2683, 0.3796], ["O", "2i", 0.1233, 0.0325, 0.2691], ["O", "2i", 0.2135, 0.0355, 0.4911], ["N", "2i", 0.1303, 0.7375, 0.2881], ["N", "2i", 0.1974, 0.5242, 0.43], ["N", "2i", 0.2451, 0.7312, 0.488], ["S", "2i", 0.1954, 0.1103, 0.3558]], "relaxed_in": "r²SCAN+rVV10", "starting_structure": "a measured one from the Crystallography Open Database"}, "ground_state": {"method": "r²SCAN+rVV10", "program": "dft", "energy_above_hull_meV_per_atom": 191, "magnetic_order": "none"}, "notes_on_the_results": {"notes": ["By Löwdin's projections, N1's p orbital along the axis of Vzz holds 1.60 electrons, and the two across it 1.25 each on average; N2's p orbital along the axis of Vzz holds 1.53 electrons, and the two across it 1.24 each on average; N3's p orbital along the axis of Vzz holds 1.53 electrons, and the two across it 1.24 each on average. These counts move charge from anions to cations, so they compare only between sites with like neighbours, and to about 0.03 electron. In our tests such counts followed large changes of a gradient, but not always those of about 10%.", "Where the asymmetry is near 1, Vzz's sign and axis say little."]}, "run_times": {"this_property": ["r²SCAN+rVV10 single point with electric field gradients (78 atoms, 60 k-points): 47 s on 16 vCPUs (Intel Xeon).", "r²SCAN+rVV10 single point (78 atoms, 60 k-points): 66 s on 16 vCPUs (Intel Xeon).", "Together these used 30 vCPU-minutes."]}}